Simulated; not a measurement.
{"material": "Hf0.5Zr0.5O2 with Ce on 12.5% of the cation sites, as a (001) film at +2% biaxial strain", "series": ["Hf0.5Zr0.5O2 with n Ce on cation sites, in a cell of 32 formula units, as a (001) film at +2% strain: the number n changes", "Hf0.5Zr0.5O2 with 4 X on cation sites, in a cell of 32 formula units, as a (001) film at +2% strain: the element X changes", "Hf0.5Zr0.5O2 with 4 Ce on cation sites, in a cell of 32 formula units, as a (001) film: the strain changes", "Fluorite oxides with 4 Ce on cation sites, in a cell of 32 formula units, as a (001) film at +2% strain: the host changes"], "method": "Plane-wave PAW DFT in our DFT code, with static nuclei, in a neutral periodic cell of 32 formula units, Hf14Zr14Ce4O64. Structures were searched with the learned potential PET-MAD, which also proposed the steps, and relaxed on r²SCAN+rVV10's forces at the k-point (¼, ¼, ¼). Values in r²SCAN, PBEsol and LDA are each relaxed again in that functional, on its own lattice, and HSE06's are single points on the r²SCAN+rVV10 structures. Energies, gaps and charges are taken on four k-points that include Γ, after a search for lower electronic states, which also tries spin in the main method, and in the others if the gap is narrow. A gap is between the last filled and the first empty level there, a defect's included. The smooth cutoff is centred at 570 eV, or 510 eV in HSE06. The film is a bulk cell with no surfaces, whose plane is held at this strain from the same composition's stress-free polar phase (positive is tensile). It can stretch and shear out of that plane. The polar phase's long axis is a, its polar and spacer layers alternate along b, and its polar axis is c. Space groups are those of the pure oxides. The starting state was tested for a plateau by relaxing its atoms further, towards 0.001 eV/Å, and then its cell if they moved, and any fall of over 0.5 meV per formula unit was kept. The reversed states and any minimum on a route weren't tested so. The cations are in one fixed quasi-random arrangement. Coordinations are Hoppe's effective ones, with their weighted bond lengths. The dopants' and vacancies' sites aren't searched again in the reversed state, so it can differ in energy. Uniform reversal is a climbing elastic band on which the rows of anions along c are held in step, as is the ions' net shift along a and b. The atoms are otherwise free. A barrier is its top over the starting state. That top wasn't tested for a second unstable direction, so a lower way may lie beside it. The polarisation is half the charge that a reversal moves along c, by Berry phases. Those phases, and the images' and the reversed state's energies, are at (¼, ¼, ¼). The steepest slope is the field along c at which the band's own path would run downhill throughout. Nothing is relaxed in a field, so it only estimates the intrinsic coercive field. Real films switch by nuclei and moving walls, at lower fields. The free path holds no atoms, and its barrier depends on the cell's size. It was searched with PET-MAD, on which its way between the saddles rests. The other methods have only the saddle that is highest in the main one.", "known_errors": ["The checks against measurements give mean differences, for r²SCAN+rVV10 unless another method is named. Our marks were set beforehand. A value's is in brackets, and changes between compositions or stresses have to be within 50% of their size, with 80% going the right way.", "The polarisation by the tetragonal route, against spontaneous ones inferred from Y-doped HfO2 films: 12% off on 3 values (mark 20%). This met our marks.", "That polarisation, against √3 times the remanent one of (111) HfO2 films with Ce, Y or Zr: 2.1 times as large on 5 values (mark 20%); the changes are 46% off; 2 of 2 go the right way. This missed our marks. A remanent value counts only the part of a film that is polar and switches.", "The steepest slope of a uniform reversal's energy against its polarisation, on the route where it's least, against the coercive fields along c of (111) HfO2 films with Ce, Y or Zr: 7.7 times as large on 5 values (mark 50%). This missed our marks. Films switch by nuclei and moving walls.", "Barriers have no measured values. Other dopants weren't checked, nor the effects of vacancies or strain.", "VASP's r²SCAN+rVV10 differs by 4% on 22 barriers (of 74 meV per formula unit on average).", "In undoped crystals, on 24 barriers (of 106 meV per formula unit on average), the differences from the RPA are 5% for r²SCAN+rVV10, 7% for r²SCAN, 5% for PBEsol, 9% for LDA and 12% for HSE06.", "The free path is searched twice, the second time harder, and the lower sound one is kept. ", "Our DFT code warns that the Berry phases' mesh is coarse, but 2×2×4 k-points changed 15 polarisations by 0.3% at most.", "Another quasi-random arrangement of the dopants changed 48 uniform barriers by 11% on average, and 37 meV per formula unit at most."], "doubts": ["Some of these results are doubtful; see the notes after them."], "starting_state": {"r²SCAN+rVV10": {"a_b_c_A": [5.394, 5.195, 5.061], "angles_deg": [89.6, 90.0, 90.0], "volume_per_cation_site_A3": 35.45, "by_element": {"Ce": {"coordination": 6.7, "bond_A": 2.285, "bader_charge_e": 2.42}, "Hf": {"coordination": 6.6, "bond_A": 2.147, "bader_charge_e": 2.73}, "Zr": {"coordination": 6.6, "bond_A": 2.158, "bader_charge_e": 2.69}, "O": {"coordination": 3.3, "bond_A": 2.164, "bader_charge_e": -1.34}}, "mean_anion_shifts_from_fluorite_A": {"tetragonal_along_a": 0.37, "polar_along_c": 0.245, "antipolar_along_c": 0.255}, "mean_stress_in_the_plane_GPa": 7.8}, "gap_eV": {"r²SCAN+rVV10": 2.2, "HSE06": 3.74}}, "uniform_reversal": {"by the tetragonal structure": {"motion": "The threefold oxygens go back through their fluorite sites, and the same layers end polar.", "barrier_meV_per_formula_unit": null, "polarisation_uC_per_cm2": {"r²SCAN+rVV10": 41.3, "r²SCAN": 38.1, "PBEsol": 41.7, "LDA": 45.0}, "reversed_state's_energy_meV_per_formula_unit": {"r²SCAN+rVV10": 2.7, "r²SCAN": 2.9, "PBEsol": 2.8, "LDA": 2.7}, "no_field": "The r²SCAN+rVV10 band left this route.", "r²SCAN+rVV10": {"band": "It began as a straight one by the undistorted tetragonal structure, since a band by way of the relaxed tetragonal minimum was higher.", "note": "A structure on the way lies below both polar states, so they're only metastable against it.", "anions'_mean_travel_against_the_cations_A": 0.493, "effective_charge_of_an_anion_over_that_travel_e": -1.85, "images": {"charge_switched_uC_per_cm2": [0.0, 5.5, 11.8, 17.2, 22.5, 28.4, 34.0, 42.0, 40.2, 40.1, 40.5, 41.2, 41.6, 41.8, 42.6, 42.5, 42.0, 41.0, 44.6, 49.1, 54.8, 60.5, 65.2, 68.8, 72.9, 78.1, 82.5], "energy_meV_per_formula_unit": [0.0, 6.3, 14.0, 11.4, 1.7, -6.2, -17.1, -27.7, -10.7, 5.9, 19.0, 26.0, 31.3, 33.2, 22.2, 3.4, -14.5, -25.6, -22.2, -10.0, -0.7, 1.3, 5.2, 14.9, 18.0, 10.1, 2.7], "largest_force_left_eV_per_A": 0.07}}, "top": {"r²SCAN+rVV10": {"a_b_c_A": [5.394, 5.195, 5.093], "angles_deg": [90.1, 85.3, 90.0], "volume_per_cation_site_A3": 35.56, "by_element": {"Ce": {"coordination": 7.1, "bond_A": 2.298, "bader_charge_e": 2.42}, "Hf": {"coordination": 5.9, "bond_A": 2.117, "bader_charge_e": 2.73}, "Zr": {"coordination": 6.0, "bond_A": 2.131, "bader_charge_e": 2.69}, "O": {"coordination": 3.0, "bond_A": 2.144, "bader_charge_e": -1.33}}, "mean_anion_shifts_from_fluorite_A": {"tetragonal_along_a": 0.338, "polar_along_c": -0.005, "antipolar_along_c": -0.062}, "mean_stress_in_the_plane_GPa": 4.7}, "gap_eV": {"r²SCAN+rVV10": 2.44, "HSE06": 3.93}}}, "with the layers changing roles": {"motion": "The spacer layers turn polar as the polar ones turn into spacers. Halfway is the Pbcn structure, or the tetragonal one where the antipolar shift vanishes.", "barrier_meV_per_formula_unit": {"r²SCAN+rVV10": 15.3, "r²SCAN": 8.5, "PBEsol": 13.6, "LDA": 22.4, "HSE06": 5.9}, "HSE06_along_the_band": {"about": "The r²SCAN+rVV10 top is image 9, where the start is 0. HSE06 was run on each inner image whose r²SCAN+rVV10 energy over the start is positive and exceeds 80% of HSE06's at that top, and its highest counts as its top. Its own path wasn't relaxed.", "energy_by_image_meV_per_formula_unit": {"2": 4.0, "3": 4.0, "4": -9.8, "8": -11.7, "9": 5.1, "10": 5.9, "11": 3.5}}, "polarisation_uC_per_cm2": {"r²SCAN+rVV10": 41.0, "r²SCAN": 37.8, "PBEsol": 41.5, "LDA": 44.9}, "steepest_slope_as_a_field_there_and_back_MV_per_cm": {"r²SCAN+rVV10": [12.8, 14.4], "r²SCAN": [13.4, 17.3], "PBEsol": [16.5, 19.4], "LDA": [16.2, 18.2]}, "reversed_state's_energy_meV_per_formula_unit": {"r²SCAN+rVV10": 3.9, "r²SCAN": 3.7, "PBEsol": 3.6, "LDA": 3.9}, "antipolar_shift_near_halfway_A": {"r²SCAN+rVV10": 0.25, "r²SCAN": 0.26, "PBEsol": 0.26, "LDA": 0.25}, "r²SCAN+rVV10": {"note": "A structure on the way lies below both polar states, so they're only metastable against it.", "anions'_mean_travel_against_the_cations_A": 0.491, "effective_charge_of_an_anion_over_that_travel_e": -1.85, "images": {"charge_switched_uC_per_cm2": [0.0, 4.0, 8.3, 11.7, 19.2, 29.2, 37.2, 48.0, 59.0, 70.2, 73.2, 77.2, 82.1], "energy_meV_per_formula_unit": [0.0, 3.4, 11.0, 14.1, 4.2, -8.3, -30.9, -15.2, 4.5, 15.3, 13.4, 7.6, 3.9], "largest_force_left_eV_per_A": 0.07}}, "top": {"r²SCAN+rVV10": {"a_b_c_A": [5.394, 5.195, 5.096], "angles_deg": [89.4, 87.6, 90.0], "volume_per_cation_site_A3": 35.67, "by_element": {"Ce": {"coordination": 6.7, "bond_A": 2.28, "bader_charge_e": 2.42}, "Hf": {"coordination": 6.3, "bond_A": 2.126, "bader_charge_e": 2.73}, "Zr": {"coordination": 6.2, "bond_A": 2.137, "bader_charge_e": 2.69}, "O": {"coordination": 3.2, "bond_A": 2.147, "bader_charge_e": -1.34}}, "mean_anion_shifts_from_fluorite_A": {"tetragonal_along_a": 0.382, "polar_along_c": -0.177, "antipolar_along_c": 0.234}, "mean_stress_in_the_plane_GPa": 4.9}, "gap_eV": {"r²SCAN+rVV10": 2.3, "HSE06": 3.87}}}, "across the cation planes": {"motion": "The threefold oxygens go on through a plane of cations, by the Pbcm structure. That moves charge the opposite way to the other two routes.", "barrier_meV_per_formula_unit": {"r²SCAN+rVV10": 151.4, "r²SCAN": 171.2, "PBEsol": 154.2, "LDA": 142.7, "HSE06": 192.5}, "polarisation_uC_per_cm2": {"r²SCAN+rVV10": 73.5, "r²SCAN": 76.0, "PBEsol": 73.3, "LDA": 71.9}, "steepest_slope_as_a_field_there_and_back_MV_per_cm": {"r²SCAN+rVV10": [13.9, 13.8], "r²SCAN": [15.2, 15.1], "PBEsol": [14.4, 14.4], "LDA": [14.1, 14.1]}, "reversed_state's_energy_meV_per_formula_unit": {"r²SCAN+rVV10": 0.0, "r²SCAN": 0.0, "PBEsol": 0.1, "LDA": 0.0}, "r²SCAN+rVV10": {"anions'_mean_travel_against_the_cations_A": 0.776, "effective_charge_of_an_anion_over_that_travel_e": -2.1, "images": {"charge_switched_uC_per_cm2": [0.0, 8.8, 19.9, 34.0, 52.1, 73.1, 95.4, 113.7, 127.3, 138.3, 147.0], "energy_meV_per_formula_unit": [0.0, 8.5, 36.4, 78.9, 127.8, 151.2, 125.4, 75.7, 34.9, 8.0, 0.0], "largest_force_left_eV_per_A": 0.04}}, "top": {"r²SCAN+rVV10": {"a_b_c_A": [5.394, 5.195, 4.887], "angles_deg": [89.7, 90.0, 90.0], "volume_per_cation_site_A3": 34.24, "by_element": {"Ce": {"coordination": 6.9, "bond_A": 2.303, "bader_charge_e": 2.4}, "Hf": {"coordination": 6.3, "bond_A": 2.142, "bader_charge_e": 2.72}, "Zr": {"coordination": 6.3, "bond_A": 2.161, "bader_charge_e": 2.68}, "O": {"coordination": 3.1, "bond_A": 2.155, "bader_charge_e": -1.33}}, "mean_anion_shifts_from_fluorite_A": {"tetragonal_along_a": 0.373, "polar_along_c": 0.61, "antipolar_along_c": 0.61}, "mean_stress_in_the_plane_GPa": 8.8}, "gap_eV": {"r²SCAN+rVV10": 1.93, "HSE06": 3.47}}}}, "easiest_uniform_route": {"r²SCAN+rVV10": "with the layers changing roles", "r²SCAN": "with the layers changing roles", "PBEsol": "with the layers changing roles", "LDA": "with the layers changing roles", "HSE06": "with the layers changing roles"}, "lowest_free_path_found": {"search": "PET-MAD relaxed 14 paths, towards 3 reversed states. The one that was kept, by its r²SCAN+rVV10 top, began as the route with the layers changing roles, taken as a moving front. It has 2 high summits in PET-MAD, of which r²SCAN+rVV10 refined 1.", "barrier_meV_per_formula_unit": {"r²SCAN+rVV10": 13.0, "r²SCAN": 6.5, "PBEsol": 11.4, "LDA": 18.1, "HSE06": 4.0}, "PET-MAD": {"deepest_well_on_the_way_under_both_polar_states_meV_per_formula_unit": 51}, "r²SCAN+rVV10": {"barrier_eV_per_cell": 0.42, "barrier_over_the_lowest_uniform_one": 0.85, "rows_of_oxygen_at_the_top": {"under a fifth of the way": 14, "on their way": 2, "over four fifths of the way": 0}}, "top": {"r²SCAN+rVV10": {"a_b_c_A": [5.394, 5.195, 5.093], "angles_deg": [89.3, 87.7, 90.0], "volume_per_cation_site_A3": 35.65, "by_element": {"Ce": {"coordination": 6.7, "bond_A": 2.285, "bader_charge_e": 2.42}, "Hf": {"coordination": 6.2, "bond_A": 2.123, "bader_charge_e": 2.73}, "Zr": {"coordination": 6.3, "bond_A": 2.143, "bader_charge_e": 2.69}, "O": {"coordination": 3.2, "bond_A": 2.148, "bader_charge_e": -1.34}}, "mean_anion_shifts_from_fluorite_A": {"tetragonal_along_a": 0.379, "polar_along_c": 0.179, "antipolar_along_c": 0.238}, "mean_stress_in_the_plane_GPa": 5.1}, "gap_eV": {"r²SCAN+rVV10": 2.28, "HSE06": 3.83}}}, "changes": {"from": "Hf0.5Zr0.5O2 with Ce on 12.5% of the cation sites, as a (001) film at 0% biaxial strain", "the barrier to uniform reversal with the layers changing roles, in meV per formula unit": "Not compared, as the two cases' bands pass by different structures halfway.", "the barrier to uniform reversal across the cation planes, in meV per formula unit": {"r²SCAN+rVV10": 4.0, "r²SCAN": 10.8, "PBEsol": 2.7, "LDA": -6.5, "HSE06": 13.2, "methods_agree_on_the_sign": "no"}, "the barrier on the lowest free path found, in meV per formula unit": {"r²SCAN+rVV10": -25.4, "r²SCAN": -30.5, "PBEsol": -23.1, "LDA": -10.0, "HSE06": -34.7, "methods_agree_on_the_sign": "yes"}, "the polarisation that reverses by the tetragonal structure, in μC/cm²": {"r²SCAN+rVV10": -6.9, "r²SCAN": -8.1, "PBEsol": -6.6, "LDA": -4.8, "methods_agree_on_the_sign": "yes"}, "the polarisation that reverses across the cation planes, in μC/cm²": {"r²SCAN+rVV10": 2.5, "r²SCAN": 3.6, "PBEsol": 1.9, "LDA": 0.1, "methods_agree_on_the_sign": "too close to tell"}}, "r²SCAN+rVV10_structure_at_the_top_with_the_layers_changing_roles": {"cell_A": [[10.789, 0.0, 0.0], [0.0, 10.39, 0.0], [0.423, 0.116, 10.182]], "fractional_positions": {"Ce": "0.0054 0.9978 0.0286; 0.2367 0.4987 0.2748; 0.5105 0.4950 0.5289; 0.4910 0.7532 0.7805", "Hf": "0.0210 0.9913 0.5278; 0.9821 0.2497 0.7678; 0.0119 0.4938 0.5357; 0.9795 0.7466 0.2702; 0.2622 0.2571 0.5335; 0.2663 0.7693 0.5314; 0.4798 0.2490 0.2746; 0.4882 0.2443 0.7701; 0.5193 0.4800 0.0334; 0.4795 0.7500 0.2687; 0.7352 0.9966 0.7797; 0.7688 0.2615 0.0325; 0.7641 0.2640 0.5353; 0.7600 0.7559 0.0347", "Zr": "0.9845 0.2608 0.2892; 0.0139 0.4888 0.0268; 0.9819 0.7534 0.7767; 0.2373 0.0059 0.2711; 0.2368 0.9952 0.7794; 0.2693 0.2605 0.0193; 0.2334 0.5080 0.7675; 0.2585 0.7624 0.0337; 0.5141 0.9898 0.0331; 0.5211 0.9952 0.5252; 0.7405 0.0116 0.2720; 0.7387 0.4990 0.2777; 0.7363 0.5014 0.7781; 0.7707 0.7697 0.5290", "O": "0.1764 0.1044 0.1082; 0.0666 0.0990 0.3573; 0.1748 0.0996 0.6111; 0.0789 0.1090 0.8544; 0.1055 0.3586 0.1540; 0.1334 0.3560 0.4143; 0.1061 0.3656 0.6608; 0.1621 0.3814 0.9107; 0.1591 0.6064 0.1071; 0.0628 0.6035 0.3681; 0.1673 0.6033 0.6038; 0.0621 0.5970 0.8546; 0.1109 0.8577 0.1632; 0.1636 0.8840 0.4134; 0.1106 0.8599 0.6550; 0.1393 0.8612 0.9032; 0.4204 0.1400 0.1199; 0.3184 0.1501 0.3662; 0.4276 0.1549 0.6038; 0.3227 0.1515 0.8553; 0.3667 0.3791 0.1484; 0.3888 0.3762 0.4028; 0.3517 0.3809 0.6617; 0.4161 0.3692 0.9082; 0.4153 0.6404 0.1124; 0.3219 0.6603 0.3671; 0.4026 0.6497 0.6194; 0.3108 0.6518 0.8684; 0.3578 0.8822 0.1624; 0.4149 0.8763 0.4123; 0.3604 0.8976 0.6538; 0.3832 0.8959 0.9141; 0.6735 0.0981 0.1049; 0.5716 0.1032 0.3571; 0.6758 0.1090 0.6196; 0.5707 0.0954 0.8620; 0.6115 0.3526 0.1590; 0.6492 0.3671 0.4075; 0.6158 0.3600 0.6630; 0.6610 0.3695 0.9134; 0.6704 0.5952 0.1094; 0.5742 0.6054 0.3526; 0.6670 0.6176 0.6240; 0.5676 0.5847 0.8667; 0.6058 0.8574 0.1553; 0.6655 0.8843 0.4084; 0.6192 0.8737 0.6521; 0.6438 0.8647 0.9091; 0.9114 0.1539 0.1297; 0.8174 0.1591 0.3684; 0.9272 0.1565 0.6034; 0.8259 0.1444 0.8664; 0.8591 0.3926 0.1555; 0.8916 0.3952 0.4100; 0.8596 0.3905 0.6588; 0.9074 0.3722 0.9093; 0.9164 0.6488 0.1099; 0.8158 0.6552 0.3622; 0.9178 0.6503 0.6164; 0.8154 0.6498 0.8678; 0.8507 0.8803 0.1621; 0.9152 0.8767 0.4091; 0.8640 0.8988 0.6537; 0.8832 0.8795 0.9022"}}, "notes_on_the_results": {"doubts": ["In r²SCAN+rVV10 the band by the tetragonal structure falls into another phase, and has its top between two forms of that, so its top (33.2 meV per formula unit) isn't counted as this route's barrier, and nor are the other methods'.", "In r²SCAN+rVV10 the band with the layers changing roles passes through a structure 31 meV per formula unit below both polar states. The barrier that is given counts from the start, and the climb out of that structure is larger.", "In PET-MAD the free path passes through a structure 51 meV per formula unit below both polar states. The barrier that is given counts from the start, and the climb out of that structure is larger.", "On the free path HSE06 has only a point at the r²SCAN+rVV10 top, and is much lower there. Its own top may lie elsewhere on that path and be higher."]}, "run_times": ["tighter r²SCAN+rVV10 relaxations of the phases in our DFT code, 5 runs (96 atoms): 65 to 155 s each on 8 vCPUs (AMD EPYC 9755, Intel Xeon).", "one route's r²SCAN+rVV10 relaxations and elastic bands in our DFT code, with starts and steps from PET-MAD, 4 runs (96 atoms): 755 to 4,962 s each on 8 vCPUs (AMD EPYC 9755).", "a search for paths with PET-MAD, and its r²SCAN+rVV10 saddles in our DFT code, 2 runs (96 atoms): 854 to 2,139 s each on 16 vCPUs (AMD EPYC 9755, Intel Xeon 6975P-C).", "r²SCAN+rVV10 single points in our DFT code, with a search for lower electronic states and Bader charges (96 atoms): 3,476 s on 8 vCPUs (AMD EPYC 9755).", "the phases, bands and saddle relaxed again in r²SCAN, in our DFT code, with steps from PET-MAD (96 atoms): 2,882 s on 8 vCPUs (AMD EPYC 9755).", "tighter r²SCAN relaxations of the phases in our DFT code (96 atoms): 286 s on 8 vCPUs (AMD EPYC 9755).", "r²SCAN single points in our DFT code, with a search for lower electronic states (96 atoms): 1,103 s on 8 vCPUs (AMD EPYC 9755).", "the phases, bands and saddle relaxed again in PBEsol, in our DFT code, with steps from PET-MAD (96 atoms): 2,398 s on 8 vCPUs (AMD EPYC 9755).", "tighter PBEsol relaxations of the phases in our DFT code (96 atoms): 220 s on 8 vCPUs (AMD EPYC 9755).", "PBEsol single points in our DFT code, with a search for lower electronic states (96 atoms): 615 s on 8 vCPUs (AMD EPYC 9755).", "the phases, bands and saddle relaxed again in LDA, in our DFT code, with steps from PET-MAD (96 atoms): 2,504 s on 8 vCPUs (AMD EPYC 9755).", "tighter LDA relaxations of the phases in our DFT code (96 atoms): 179 s on 8 vCPUs (AMD EPYC 9755).", "LDA single points in our DFT code, with a search for lower electronic states (96 atoms): 569 s on 8 vCPUs (AMD EPYC 9755).", "HSE06 single points in our DFT code, with a search for lower electronic states, 2 runs (96 atoms): 92 to 99 s each on one H100.", "r²SCAN+rVV10 single points in our DFT code, with a search for lower electronic states and Berry phases (96 atoms): 4,615 s on 8 vCPUs (AMD EPYC 9755).", "r²SCAN single points in our DFT code, with a search for lower electronic states and Berry phases (96 atoms): 4,352 s on 8 vCPUs (AMD EPYC 9755).", "PBEsol single points in our DFT code, with a search for lower electronic states and Berry phases (96 atoms): 2,326 s on 8 vCPUs (AMD EPYC 9755).", "LDA single points in our DFT code, with a search for lower electronic states and Berry phases (96 atoms): 2,065 s on 8 vCPUs (AMD EPYC 9755)."]}